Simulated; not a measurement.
{"formula": "Cs2Pa3NpO12", "space_group": "R-3m", "property": "refractive index and optical absorption", "method": {"name": "r²SCAN by independent particles, moved to HSE06's gap, without excitons, local fields, phonons or spin–orbit coupling", "program": "dft", "known_error": "In our tests on 54 crystals with direct gaps over 1.2 eV, it missed the refractive index measured below the gap by 3% on average, while Abbe numbers were about a quarter too high, and absorption near the edge was often only half the measured."}, "notes": ["The onsets share the error of HSE06's gap. In our three tests on gaps that end in an empty f level, HSE06 without spin–orbit coupling lay 0 to 1.1 eV above the measured optical gap.", "Coordinates of k are in the reciprocal axes of the conventional cell.", "The remaining notes are on the crystal's structure and ground state.", "Few compounds of Pa have been made, so a missing competing phase is likelier than usual.", "The ground state's two gaps alone don't show whether spin–orbit coupling has inverted the bands.", "Where empty 5f levels set the gap, that in r²SCAN can be far narrower than a hybrid functional's, and we haven't tested it against measurement.", "With spin–orbit coupling a gap in r²SCAN is usually too narrow, unless the bands are inverted, so it needn't be nearer the real one than the gap without."], "caution": "Some of these results are doubtful; see the notes after them.", "values": {"refractive_index_at_long_wavelengths": 1.94, "electronic_permittivity": 3.75, "refractive_index_at_589_nm": 2.0, "birefringence_at_long_wavelengths": 0.005, "birefringence_at_589_nm": 0.005, "abbe_number": null, "onset_of_direct_absorption_at_1_per_μm_eV": 3.65, "onset_above_band_gap_eV": 0.93, "onset_of_direct_absorption_at_10_per_μm_eV": 3.81, "direct_absorption_at_589_nm_per_μm": 0, "efficiency_of_an_ideal_solar_cell_0.5_μm_thick_by_direct_absorption_percent": 0.8}, "structure": {"cell": {"a": 7.985, "c": 19.739}, "sites": [["Cs", "6c", 0, 0, 0.3821], ["Pa", "9d", 0.5, 0, 0.5], ["Np", "3a", 0, 0, 0], ["O", "18h", 0.1193, 0.8807, 0.9419], ["O", "18h", 0.1276, 0.8724, 0.1904]], "relaxed_in": "r²SCAN", "starting_structure": "a calculated one from the Alexandria database"}, "ground_state": {"method": "r²SCAN", "program": "dft", "energy_above_hull_meV_per_atom": 27, "magnetic_order": "none"}, "notes_on_the_results": {"notes": ["Every transition is moved up by 1.64 eV, which makes the least direct gap 2.73 eV, as in HSE06. That is also its band gap, to within 0.02 eV.", "The transition across r²SCAN's least direct gap, at the zone-boundary point k = (0, 0, 1.5), is forbidden or nearly so: its Kane energy 2|p|²/m is under 0.01 eV. No transition at that point up to 3.0 eV higher has a mean Kane energy of 1 eV.", "Direct absorption that is under 1 per μm, but can still matter in a thick piece, begins at the least direct gap of 2.73 eV.", "Some polarisation reaches 1 per μm at 3.62 eV, and at 3.72 eV all of them do, a spread of 0.10 eV. By axis, it is first reached at 3.72 eV across c and 3.62 eV along c.", "Up to 10 eV, the mean ε₂, smoothed by 0.1 eV, has 5 peaks, of which the lowest in energy and the most prominent are 2.5 at 4.1 eV, 1.6 at 5.4 eV, 3.8 at 7.5 eV and 3.9 at 8.2 eV.", "The mean index rises by 0.0505 from 656 to 486 nm, for an Abbe number of 19.7, which doesn't count, since the crystal absorbs at or near those wavelengths.", "Sunlight (AM1.5G) offers 3.8 mA/cm² above the band gap of 2.72 eV, of which a film 500 nm thick on a mirror, with no reflection at its front, absorbs 0.4. With only the radiative loss of a perfect absorber with that gap, a film's efficiency would be 0.8%. That is as uncertain as the absorption near the edge.", "The shift exceeds the gap that it corrects, so the strength of the absorption near the edge is uncertain. With an empty 5f shell, the real absorption can begin far under HSE06's gap. UO₃'s begins about 1 eV under it (Wei et al., Chem. Sci. 16, 6744, 2025), and uranyl salts absorb from 2.5 eV (Skrodzki et al., Sci. Rep. 8, 11629, 2018), though our HSE06 gives UO₂F₂ a gap of 5.0 eV. If p, d or f levels of Pa and Np form a band edge, spin–orbit coupling mixes them, which can brighten a weak or forbidden transition, though not one that parity forbids, and can shrink the spread between polarisations. r²SCAN misplaces the f levels of Pa and Np, so the transitions from or to them are unreliable.", "Spin–orbit coupling, which is left out, narrows the least direct gap by 0.39 eV, and may move the onsets by as much. A solar cell's efficiency could be far from this one."]}, "run_times": {"this_property": ["HSE06 single point with band energies (18 atoms, 50 k-points, bands at 3 k-points): 3.1 min on 16 vCPUs (Intel Xeon).", "r²SCAN single point with independent-particle optics, 2 runs (18 atoms, 4×4×4 k-mesh): 41 s (1 k-point for the optics, 74 empty bands) and 25 min (118 empty bands, k·p interpolation between the k-points) on 4 vCPUs (Intel Xeon).", "Together these used 2.5 vCPU-hours."]}}